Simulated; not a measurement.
{"material": "R-3c InF₃(01-12) on Pbcn MgNb₂O₆(100)", "family": "junctions of semiconductors and insulators", "design": {"substrate": "MgNb2O6", "film": "InF3", "fit": 1}, "method": "One abrupt interface between two stoichiometric slabs in vacuum, at 0 K, with the film strained to the substrate. Indices are on the axes of each space group's standard setting. Each crystal was relaxed beforehand in r²SCAN+rVV10 in VASP. The learned potential PET-MAD ranked its faces and endings, and with D3 chose the arrangement, and but for magnetic metals and some other magnets set the film's thinning and inner displacements and each slab's far face, which DFT holds as they are. r²SCAN+rVV10 in our DFT code (PAW, 480 eV, dipole correction) relaxed up to 6 Å on each side of the interface, and the same atoms of each slab alone, for up to three pairs of endings. The values are those of the pair with the highest work of separation less the cost of its two cuts, which is the potential's less what the bare slabs gain in DFT. Band edges are those of the unstrained bulk crystals in HSE06, plus any spin–orbit shift from r²SCAN in VASP, lined up by the atoms' potentials in each slab's middle, and followed to the interface along any field there.", "check_against_measurements": {"summary": "The valence offsets were compared with published measurements on 103 pairs, whatever face was measured, and the conduction offsets on 40, many of them derived from measured gaps. They were 0.91 and 0.93 eV off (root mean square). Half of the valence offsets were within 0.38 eV, but 19 missed by over 1 eV, and the worst by 3.9 eV. Sorted afterwards, those with a face that is said to be made neutral by a partly filled plane, or with a warning of a field, did no better than predicting no change, and those with a gap of over 6 eV were about 1.2 eV off. The work and the dipole are unchecked. About a fifth of the library was added after this comparison: most of its magnets, ordered alloys and semimetals, every crystal of over 24 atoms, and those with Pr, Nd or a noble gas.", "properties": {"valence offset": {"bar": "missed, with a mean error in a change of 0.92 eV, against a bar of 0.35 and 1.76 for predicting no change", "least_change_taken_as_resolved": "0.95 eV"}, "conduction offset": {"bar": "missed, with a mean error in a change of 0.70 eV, against a bar of 0.35 and 1.42 for predicting no change", "least_change_taken_as_resolved": "0.95 eV"}}}, "known_limit": "Our DFT code often warns that a k-mesh, which is shifted off Γ, lacks the crystal's symmetry. For 107 bulk crystals with that warning, the HSE06 gaps were within 0.1 eV of VASP's. Its effect on the slabs is untested.", "warnings": ["Only those faces of MgNb₂O₆ that have small cells were tried, so it may have one of lower energy.", "Nothing tests how far the two crystals would react in time, or whether this interface could be grown. Other faces, endings or oxygen contents can give very different values."], "caution": "Some of these results are doubtful; see the notes after them.", "substrate": {"formula": "MgNb2O6", "space_group": "Pbcn", "lattice_lengths_A": [14.157, 5.684, 5.014], "face": "(100)", "cells_in_the_ending": 1, "outer_planes_before_relaxing": "Mg, O₄ at 1.2 Å, Nb₂ at 2.3 Å (the cut goes through a plane of Mg₂, and leaves it partly filled, with Mg)", "on_the_relaxed_bare_face": "each element's outermost atom lies at a depth of 0.0 Å for Mg, 0.4 Å for O and 1.5 Å for Nb", "hse06_gap_eV": 5.18, "r2scan_rvv10_gap_without_spin_orbit_coupling_eV": 4.09, "spin_orbit_coupling_included": true, "bare_ionisation_energy_eV": 6.73, "bare_electron_affinity_eV": 1.55}, "film": {"formula": "InF3", "space_group": "R-3c", "lattice_lengths_A": [5.083, 5.083, 14.821], "face": "(01-12)", "cells_in_the_ending": 1, "outer_planes_before_relaxing": "F, F₂ at 1.3 Å, In₂ at 1.9 Å, F₂ at 2.5 Å (the cut goes through a plane of F₂, and leaves it partly filled, with F)", "on_the_relaxed_bare_face": "each element's outermost atom lies at a depth of 0.0 Å for F and 1.3 Å for In", "note": "The lattice lengths are the unstrained crystal's, and the bare levels the strained film's.", "hse06_gap_eV": 6.44, "r2scan_rvv10_gap_without_spin_orbit_coupling_eV": 5.04, "spin_orbit_coupling_included": true, "bare_ionisation_energy_eV": 10.71, "bare_electron_affinity_eV": 4.27}, "fit": "1 cell of InF₃(01-12) on 1 of MgNb₂O₆(100), with [2-1-10] along [001], in 28.5 Å² and 94 atoms; the film is strained by −1.1% and −1.3% in the plane and +0.2% along its normal", "values": {"valence_offset_eV": -3.28, "conduction_offset_eV": -2.02, "work_of_separation_J_per_m2": 1.2, "shortest_distance_across_A": 1.92, "interface_dipole_eV": 0.7, "alignment": "staggered (type II), with the lower conduction edge in InF₃ and the higher valence edge in MgNb₂O₆"}, "standard_errors": {}, "definitions": {"valence_offset_eV": "The film's valence edge less the substrate's.", "conduction_offset_eV": "The film's conduction edge less the substrate's.", "work_of_separation_J_per_m2": "The energy to part the interface into two relaxed slabs, with the film still strained.", "shortest_distance_across_A": "The shortest distance between an atom of the substrate and one of the film.", "interface_dipole_eV": "How far joining raises the film's levels against the substrate's, from where a common vacuum level puts them."}, "search": ["the learned potential PET-MAD, with D3's dispersion, relaxed 32 placings, and has a work of separation of 1.30 J/m² for this one", "MgNb₂O₆ ends, before relaxing and in one cell of its face, in Mg, O₄ at 1.2 Å, Nb₂ at 2.3 Å (the cut goes through a plane of Mg₂, and leaves it partly filled, with Mg)", "InF₃ ends, before relaxing and in one cell of its face, in F, F₂ at 1.3 Å, In₂ at 1.9 Å, F₂ at 2.5 Å (the cut goes through a plane of F₂, and leaves it partly filled, with F)"], "other_endings": [], "bonding": "shortest distance across 1.92 Å (F–Mg, the film's atom first); contacts within 1.17 times their covalent radii and 0.7 Å of both atoms' shortest: F–Mg 7.0 per nm² at 1.92–2.05 Å, In–O 3.5 per nm² at 2.21 Å", "structure": {"cell_A": [[5.014, 0.0, 0.0], [0.0, 5.684, 0.0], [0.0, 0.0, 53.76]], "symbols": "Mg O O O O Nb Nb O O O O Nb Nb O O O O Mg Mg O O O O Nb Nb O O O O Nb Nb O O O O Mg Mg O O O O Nb Nb O O O O Nb Nb O O O O Mg F F F In In F F F F F F In In F F F F F F In In F F F F F F In In F F F F F F In In F F F", "substrate_atoms": 54, "positions_from_the_learned_potential_A": [[4.0, 4.14, 7.21], [3.19, 2.43, 7.55], [0.67, 3.43, 7.73], [0.05, 0.31, 7.77], [2.66, 5.32, 7.83], [3.71, 1.19, 8.72], [1.22, 4.66, 8.89], [2.06, 0.81, 9.95], [4.57, 4.96, 10.03], [4.62, 2.15, 10.17], [2.13, 3.56, 10.21], [1.23, 1.8, 11.4], [3.75, 3.89, 11.41], [2.87, 2.24, 12.32], [0.36, 3.44, 12.32], [0.44, 0.64, 12.54], [2.95, 5.04, 12.54], [3.76, 0.94, 13.66], [1.25, 4.75, 13.66], [4.57, 5.04, 14.78], [2.07, 0.64, 14.78], [2.15, 3.44, 15.0], [4.65, 2.24, 15.0], [3.77, 3.89, 15.92], [1.26, 1.79, 15.92], [0.4, 3.54, 17.12], [2.91, 2.14, 17.12], [2.91, 4.98, 17.28], [0.4, 0.7, 17.28], [1.26, 4.64, 18.48], [3.77, 1.05, 18.48], [4.65, 5.08, 19.39], [2.15, 0.6, 19.39], [2.07, 3.49, 19.62], [4.57, 2.2, 19.62], [1.25, 1.9, 20.74], [3.76, 3.78, 20.74], [2.95, 2.2, 21.86], [0.44, 3.49, 21.86], [0.36, 0.6, 22.08], [2.87, 5.08, 22.08], [3.76, 1.06, 23.03], [1.25, 4.64, 22.99], [2.11, 0.67, 24.26], [4.64, 5.01, 24.19], [4.64, 2.07, 24.39], [2.1, 3.52, 24.32], [1.31, 1.77, 25.69], [3.74, 3.87, 25.5], [2.92, 2.26, 26.37], [0.4, 3.44, 26.39], [0.8, 0.86, 27.24], [3.03, 4.93, 26.74], [1.25, 4.68, 27.6], [4.92, 1.3, 46.55], [2.29, 0.39, 45.3], [3.06, 3.27, 45.41], [4.02, 1.47, 44.83], [1.55, 4.34, 44.58], [0.64, 2.6, 44.07], [4.81, 5.29, 44.15], [2.39, 4.61, 42.73], [3.31, 1.75, 42.86], [4.86, 3.83, 41.51], [0.67, 0.99, 41.51], [1.5, 4.88, 40.89], [4.01, 2.04, 40.89], [3.17, 0.26, 40.26], [2.34, 3.1, 40.27], [4.81, 2.34, 38.99], [0.69, 5.19, 38.99], [2.34, 1.6, 37.72], [3.17, 4.44, 37.72], [4.01, 2.66, 37.1], [1.5, 5.5, 37.1], [0.66, 3.72, 36.47], [4.85, 0.88, 36.48], [2.3, 0.12, 35.2], [3.2, 2.96, 35.2], [4.84, 5.06, 33.92], [0.67, 2.22, 33.93], [1.48, 0.44, 33.29], [3.99, 3.27, 33.38], [3.26, 1.4, 32.9], [2.51, 4.47, 32.41], [4.78, 3.49, 31.47], [0.51, 0.57, 31.41], [2.15, 2.39, 30.87], [2.43, 5.6, 29.43], [3.34, 3.88, 30.05], [0.93, 1.35, 29.45], [4.93, 4.98, 29.15], [4.18, 2.24, 29.1], [1.82, 3.19, 28.66]], "relaxed_positions_A": [[4.0, 4.14, 7.21], [3.19, 2.43, 7.55], [0.67, 3.43, 7.73], [0.05, 0.31, 7.77], [2.66, 5.32, 7.83], [3.71, 1.19, 8.72], [1.22, 4.66, 8.89], [2.06, 0.81, 9.95], [4.57, 4.96, 10.03], [4.62, 2.15, 10.17], [2.13, 3.56, 10.21], [1.23, 1.8, 11.4], [3.75, 3.89, 11.41], [2.87, 2.24, 12.32], [0.36, 3.44, 12.32], [0.44, 0.64, 12.54], [2.95, 5.04, 12.54], [3.76, 0.94, 13.66], [1.25, 4.75, 13.66], [4.57, 5.04, 14.78], [2.07, 0.64, 14.78], [2.15, 3.44, 15.0], [4.65, 2.24, 15.0], [3.77, 3.89, 15.92], [1.26, 1.79, 15.92], [0.4, 3.54, 17.12], [2.91, 2.14, 17.12], [2.91, 4.98, 17.28], [0.4, 0.7, 17.28], [1.26, 4.64, 18.48], [3.77, 1.05, 18.48], [4.65, 5.08, 19.39], [2.15, 0.6, 19.39], [2.07, 3.49, 19.62], [4.57, 2.2, 19.62], [1.25, 1.9, 20.74], [3.76, 3.78, 20.74], [2.95, 2.2, 21.86], [0.44, 3.49, 21.86], [0.36, 0.6, 22.08], [2.87, 5.08, 22.08], [3.76, 1.06, 23.01], [1.24, 4.65, 22.98], [2.12, 0.66, 24.25], [4.65, 5.01, 24.2], [4.65, 2.08, 24.37], [2.1, 3.51, 24.32], [1.31, 1.78, 25.65], [3.73, 3.87, 25.49], [2.92, 2.26, 26.36], [0.38, 3.44, 26.37], [0.82, 0.88, 27.24], [3.05, 4.93, 26.76], [1.25, 4.69, 27.52], [4.8, 1.34, 46.56], [2.17, 0.43, 45.32], [2.94, 3.31, 45.42], [3.9, 1.51, 44.84], [1.43, 4.38, 44.59], [0.52, 2.64, 44.08], [4.69, 5.33, 44.16], [2.27, 4.65, 42.74], [3.19, 1.79, 42.87], [4.74, 3.87, 41.52], [0.56, 1.03, 41.52], [1.38, 4.92, 40.9], [3.89, 2.08, 40.9], [3.05, 0.3, 40.28], [2.22, 3.14, 40.28], [4.69, 2.38, 39.01], [0.57, 5.23, 39.01], [2.22, 1.64, 37.73], [3.05, 4.48, 37.74], [3.89, 2.7, 37.11], [1.38, 5.54, 37.11], [0.54, 3.76, 36.48], [4.73, 0.92, 36.49], [2.19, 0.16, 35.21], [3.08, 3.0, 35.21], [4.73, 5.1, 33.94], [0.55, 2.26, 33.94], [1.35, 0.48, 33.26], [3.87, 3.3, 33.37], [3.15, 1.42, 32.93], [2.34, 4.47, 32.54], [4.7, 3.59, 31.49], [0.45, 0.67, 31.38], [2.15, 2.47, 30.85], [2.51, 5.67, 29.56], [3.39, 3.88, 29.94], [0.98, 1.37, 29.39], [5.0, 4.97, 29.12], [4.19, 2.21, 29.08], [1.85, 3.22, 28.61]], "largest_force_eV_per_A": 0.052}, "notes_on_the_results": {"warnings": ["MgNb₂O₆'s bare levels, and so the dipole, are those of its partly filled plane, and may be far from a real surface's. So may the line-up, where the crystals hardly bond.", "InF₃'s bare levels, and so the dipole, are those of its partly filled plane, and may be far from a real surface's. So may the line-up, where the crystals hardly bond.", "The joined cell has rearranged, moving an atom of F in InF₃ by 1.9 Å, and another search could end elsewhere.", "Alone, the slab of InF₃ has rearranged, moving an atom of F by 1.9 Å. Its bare levels are that slab's, and the work is measured against it.", "The calculated cell of InF₃ differs in shape from its measured one by over 5%, so the fit and the strains may not be the real crystal's."]}, "run_times": ["structure search with the learned potential PET-MAD and D3 (94 atoms): 211 s on 16 vCPUs (AMD EPYC).", "r²SCAN+rVV10 potentials and edges of a bulk crystal in our DFT code, 2 runs (8 to 36 atoms): 7 to 10 s each on 16 vCPUs (AMD EPYC).", "HSE06 band edges of a bulk crystal in our DFT code (36 atoms): 15 s on 60 vCPUs (AMD EPYC).", "HSE06 band edges of a bulk crystal in our DFT code (8 atoms): 8 s on 16 vCPUs (Intel Xeon).", "r²SCAN+rVV10 relaxation of a slab in our DFT code, 3 runs (40 to 94 atoms): 49 to 858 s each on 16 vCPUs (Intel Xeon).", "r²SCAN+rVV10 single point of a slab in our DFT code, 3 runs (40 to 94 atoms): 24 to 60 s each on 16 vCPUs (Intel Xeon)."]}